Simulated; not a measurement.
{"formula": "CaVMoO6", "space_group": "Cc", "property": "effective masses", "method": {"name": "r²SCAN+U without spin–orbit coupling or phonons, as the bare bands' conductivity masses, averaged over each edge's carriers at 300 K", "program": "The DFT code and BoltzTraP2 26.3.1"}, "notes": ["A carrier's mass is the harmonic mean over directions.", "The distance to the next band is the least at one k-point, among the states within 0.1 eV of the edge.", "A density-of-states mass is that of one band with both spins which would hold as many carriers.", "The moments are held in their order, which a real crystal may have lost at 300 K. Another order, even of nearly the same energy, can halve or double a heavy mass.", "Values are capped at 50 mₑ. A heavier mass is only rough, and the interpolation's noise can make it far too light.", "These masses can depend strongly on the U, and with the same U two codes differed by a quarter in one of our tests. Real carriers in such a crystal may hop as small polarons, which are left out.", "Coordinates of k are in the reciprocal axes of the conventional cell.", "The remaining notes are on the crystal's structure and ground state.", "r²SCAN+U can choose the wrong magnetic order, or give one to a crystal that really has none.", "A U can give moments to a compound with one d electron that really has none, as it does the metal SrVO₃, and VO₂, whose ions really pair.", "With a U, an order of the d orbitals can distort a crystal far more than it really does."], "caution": "Some of these results are doubtful; see the notes after them.", "structure": {"cell": {"a": 5.178, "b": 8.673, "c": 10.041, "beta": 91.82}, "sites": [["Ca", "4a", 0, 0.0003, 0], ["V", "4a", 0.0019, 0.329, 0.7787], ["Mo", "4a", 0.0148, 0.3305, 0.2357], ["O", "4a", 0.1198, 0.4881, 0.3655], ["O", "4a", 0.1818, 0.1897, 0.8616], ["O", "4a", 0.1871, 0.1842, 0.3637], ["O", "4a", 0.3123, 0.3148, 0.1465], ["O", "4a", 0.3205, 0.3223, 0.657], ["O", "4a", 0.3666, 0.0025, 0.6521]], "relaxed_in": "r²SCAN+U (U = 1 eV on V and 2.7 eV on Mo)", "starting_structure": "a calculated one from the Alexandria database"}, "values": {"electron_mass_mₑ": 9.4, "electron_masses_by_direction_mₑ": {"along a": 4.5, "along b": 11, "normal to the ab plane": "over 50"}, "electron_density_of_states_mass_mₑ": 9.0, "effective_density_of_conduction_states_at_300_K_per_cm3": 6.8e+20, "conduction_bottom_at": "zone-boundary point k = (0.5, 0.5, −0.5)", "distance_to_the_next_conduction_band_of_its_spin_eV": 0.0, "distance_to_the_conduction_bottom_of_the_other_spin_eV": 0.22, "hole_mass_mₑ": 28, "hole_masses_by_direction_mₑ": {"at 8° from a": 17, "along b": 34, "at 8° from the normal to the ab plane": "over 50"}, "hole_density_of_states_mass_mₑ": 13, "effective_density_of_valence_states_at_300_K_per_cm3": 1.1e+21, "valence_top_at": "near k = (0, 0.53, 0)", "distance_to_the_next_valence_band_of_its_spin_eV": 0.0, "distance_to_the_valence_top_of_the_other_spin_eV": 1.93}, "ground_state": {"method": "r²SCAN+U", "program": "dft", "energy_above_hull_meV_per_atom": 93, "magnetic_order": "ferromagnetic", "kind_of_order_is_decided_in_this_method": false}, "notes_on_the_results": {"notes": ["Electrons, whose edge lies at the zone-boundary point k = (0.5, 0.5, −0.5): 4.53 mₑ along a, 10.8 along b and 130 normal to the ab plane, with a harmonic mean of 9.35. Their density-of-states mass, that of one band with both spins which would hold as many carriers as all their valleys do, is 8.99 mₑ. At the edge's own wavevector, the next band of its spin lies 0.06 eV higher. Among the states within 0.1 eV of the edge, that vertical distance falls to zero. The other spin's edge lies about 0.22 eV higher.", "Holes, whose edge lies at a point near k = (0, 0.53, 0): 17.3 mₑ at 8° from a, 34.2 along b and 52 at 8° from the normal to the ab plane, with a harmonic mean of 28.2. Their density-of-states mass, that of one band with both spins which would hold as many carriers as all their valleys do, is 12.6 mₑ. At the edge's own wavevector, the next band of its spin lies 0.07 eV lower. Among the states within 0.1 eV of the edge, that vertical distance falls to zero. The other spin's edge lies about 1.93 eV lower.", "The gap of these bands, 1.23 eV, is well under HSE06's, 2.63, but HSE06 can overstate the gaps of such compounds, so either may be the nearer.", "The remaining notes are on the crystal's structure and ground state.", "The crystal's relaxation began in space group P-31c with 18 atoms in the primitive cell, and didn't keep that symmetry.", "The magnetic order is undecided, since the lowest states are too close to rank with confidence."], "on_the_method": {"known_error": "We have no test on magnets or on bands as narrow as its electrons' and holes', whose masses depend strongly on the functional and the U, and whose real carriers often hop as small polarons."}}, "run_times": {"this_property": ["r²SCAN+U single point with band energies, 5 runs (18 atoms, 196 k-points, spin-polarised): from 23 s (bands at 1 k-point) to 89 s (bands at 320 k-points) on 16 vCPUs (AMD EPYC), summing to 4.5 min.", "BoltzTraP2, band interpolation and Boltzmann transport (18 atoms, 8 bands, 323 irreducible k-points): 6 s on 4 vCPUs (AMD EPYC).", "Together these used 73 vCPU-minutes."]}}